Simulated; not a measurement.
{"formula": "CsNd2CuS4", "space_group": "Cmcm", "property": "band gap", "method": {"name": "HSE06, without phonons or spin–orbit coupling", "program": "our DFT code", "known_error": "In our tests on 80 compounds of Cu or Ag, HSE06 missed the measured gap by 0.35 eV on average, and was usually too narrow."}, "notes": ["Real 4f levels can lie within the gap, and absorb light below it.", "Coordinates of k are in the reciprocal axes of the conventional cell.", "The remaining notes are on the crystal's structure and ground state.", "Nd is calculated as trivalent, with its 4f electrons held in the core, so their moment and levels are left out. Its PAW file is pslibrary's, regenerated with an added f projector that was set by agreement with VASP."], "structure": {"cell": {"a": 4.088, "b": 14.335, "c": 14.051}, "sites": [["Cs", "4c", 0, 0.1033, 0.25], ["Nd", "8f", 0, 0.3654, 0.0599], ["Cu", "4c", 0, 0.8318, 0.25], ["S", "4a", 0, 0, 0], ["S", "4c", 0, 0.4169, 0.25], ["S", "8f", 0, 0.2581, 0.6111]], "relaxed_in": "r²SCAN+rVV10", "starting_structure": "a calculated one from the Alexandria database"}, "values": {"band_gap_eV": 1.79, "gap_type": "indirect", "valence_top_at": "zone-boundary point k = (0, 1, 0.5)", "conduction_bottom_at": "zone-boundary point k = (0, 1, 0)", "least_direct_gap_eV": 1.85, "least_direct_gap_at": "zone-boundary point k = (0, 1, 0)"}, "ground_state": {"method": "r²SCAN+rVV10", "program": "our DFT code", "energy_above_hull_meV_per_atom": 0, "band_gap_eV": 1.04, "magnetic_order_without_4f_moments": "none"}, "notes_on_the_results": {"notes": ["At their nearest, the two edges' k-points lie 0.22 Å⁻¹ apart."]}, "run_times": {"this_property": ["Our DFT code, HSE06 single point with band energies (16 atoms, 40 k-points, bands at 2 k-points): 3.2 min on 32 vCPUs (Intel Xeon)."]}}